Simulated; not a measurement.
{"formula": "Sr3LaZnRuO8", "space_group": "Amm2", "property": "effective masses", "method": {"name": "r²SCAN without spin–orbit coupling or phonons, as the bare bands' conductivity masses, averaged over each edge's carriers at 300 K", "program": "The DFT code and BoltzTraP2 26.3.1", "known_error": "We have no test on magnets or on bands as narrow as its electrons', whose masses depend strongly on the functional, and whose real carriers often hop as small polarons."}, "notes": ["A carrier's mass is the harmonic mean over directions.", "The distance to the next band is the least at one k-point, among the states within 0.1 eV of the edge.", "The masses are averaged over magnetic domains.", "The moments are held in their order, which a real crystal may have lost at 300 K. Another order, even of nearly the same energy, can halve or double a heavy mass.", "The remaining notes are on the crystal's structure and ground state.", "r²SCAN can choose the wrong magnetic order, or give one to a crystal that really has none."], "caution": "Some of these results are doubtful; see the notes after them.", "values": {"electron_mass_mₑ": 6.7, "electron_masses_by_direction_mₑ": {"along c": 5.7, "along b": 6.6, "along a": 8.5}, "electron_density_of_states_mass_mₑ": 5.1, "effective_density_of_conduction_states_at_300_K_per_cm3": 2.9e+20, "distance_to_the_next_conduction_band_of_its_spin_eV": 0.01, "hole_mass_mₑ": 2.9, "hole_masses_by_direction_mₑ": {"along b": 2.1, "along c": 2.5, "along a": 5.9}, "hole_density_of_states_mass_mₑ": 4.7, "effective_density_of_valence_states_at_300_K_per_cm3": 2.6e+20, "distance_to_the_next_valence_band_of_its_spin_eV": 0.01}, "structure": {"cell": {"a": 5.56, "b": 5.541, "c": 12.577}, "sites": [["Sr", "2a", 0, 0, 0], ["Sr", "2a", 0, 0, 0.2842], ["Sr", "2b", 0.5, 0, 0.4975], ["La", "2b", 0.5, 0, 0.7844], ["Zn", "2b", 0.5, 0, 0.1411], ["Ru", "2a", 0, 0, 0.6394], ["O", "2a", 0, 0, 0.4828], ["O", "2a", 0, 0, 0.8019], ["O", "2b", 0.5, 0, 0.3087], ["O", "2b", 0.5, 0, 0.9638], ["O", "8f", 0.2454, 0.2427, 0.643]], "relaxed_in": "r²SCAN", "starting_structure": "a calculated one from the Materials Project"}, "ground_state": {"method": "r²SCAN", "program": "dft", "energy_above_hull_meV_per_atom": 5, "magnetic_order": "antiferromagnetic"}, "notes_on_the_results": {"notes": ["The gap of these bands, 1.41 eV, is well under HSE06's, 2.54, so their edges may be other states than the real ones, or have other shapes.", "The magnetic cell is twice as large as the crystal's primitive cell. That folds the bands, so the next band can be the same one, brought from another wavevector.", "The remaining notes are on the crystal's structure and ground state.", "Without a U, the gap in r²SCAN of a compound with moments on an open d shell can be several times too narrow.", "The ground state leaves out spin–orbit coupling, which is strong on Ru, and can change or remove the moments, and with them the order and any gap."]}, "run_times": {"this_property": ["r²SCAN single point with band energies, 6 runs (28 atoms, 150 k-points, spin-polarised): from 57 s (bands at 1 k-point) to 3.9 min (bands at 320 k-points) on 16 vCPUs (AMD EPYC), summing to 15 min.", "BoltzTraP2, band interpolation and Boltzmann transport (28 atoms, 16 bands, 419 irreducible k-points): 6 s on 4 vCPUs (Intel Xeon).", "Together these used 4.1 vCPU-hours."]}}